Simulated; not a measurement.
{"formula": "LiLa2NbO6", "space_group": "P2_1/c", "property": "lattice thermal conductivity", "of": {"temperature_K": 300}, "method": {"name": "the phonons' Boltzmann equation with three-phonon, four-phonon and isotope scattering, and wave-like tunnelling between branches, on forces from r²SCAN", "program": "The DFT code, phono3py 4.13 and FourPhonon 1.3, with our own scripts for the force constants", "known_error": "In our test of r²SCAN near 300 K on 7 crystals with such strongly damped phonons, it was typically a factor of 1.4 from the measured value, and mostly too low."}, "notes": ["The crystal is taken as perfectly ordered, and any mixing of its elements on one kind of site, as in a solid solution, would usually lower the conductivity, and greatly if their masses differ widely.", "The conductivity is a mean over directions, for the perfect lattice as it is at 0 K, whether or not that survives to this temperature.", "The force constants were fitted to the forces in 70 randomly displaced supercells, with Born charges found by perturbation theory with r²SCAN.", "The strongest bonds set the cubic forces' share, which says little of a loosely held atom.", "The carriers' medians are weighted by the heat that each mode carries, and that of the free path needn't be the product of the other two. These medians follow whichever modes still carry the heat, so more scattering can raise them.", "Branches are counted from the lowest at each wavevector.", "The phonons' mesh has 315 wavevectors, and a listed mode's share of the heat is that of all its equivalent wavevectors together. The modes nearest Γ also stand for the longer waves that the mesh misses, so their shares, and those of the lowest frequencies, depend on the mesh.", "Tunnelling between branches is in the conductivity, and is left out of the shares of the heat and of the medians.", "Wavevectors q are in the reciprocal axes of the conventional cell.", "The remaining notes are on the crystal's structure and ground state.", "In a wide-gap oxide of Ti, V, Nb, Ta, Mo or W, the gap in r²SCAN is typically 0 to 15% below the measured edge of absorption, by our tests."], "caution": "Some of these results are doubtful; see the notes after them.", "values": {"conductivity_W_per_m_K": 2.0, "conductivity_by_axis_W_per_m_K": {"a": 2.2, "b": 1.6, "c": 2.2}, "principal_conductivities_W_per_m_K": [1.6, 2.1, 2.3], "isotopically_pure_conductivity_W_per_m_K": 2.0, "conductivity_in_100_nm_grains_W_per_m_K": 1.7, "conductivity_by_axis_within_one_100_nm_grain_W_per_m_K": {"a": 1.8, "b": 1.4, "c": 1.8}, "frequency_below_which_heat_is_carried_in_100_nm_grains_cm-1": {"50%": 57, "90%": 327}, "percent_of_heat_by_the_lowest_three_branches_in_100_nm_grains": 64, "lattice_thermal_diffusivity_mm2_per_s": 0.77, "isochoric_heat_capacity_MJ_per_m3_K": 2.6, "heat_carriers": {"median_free_path_nm": 18, "median_speed_km_per_s": 2.5, "median_lifetime_ps": 5.5, "percent_of_heat_capacity_that_carries_half_the_heat": 0.56}, "frequency_below_which_heat_is_carried_cm-1": {"50%": 50, "90%": 257}, "percent_of_heat_by_frequency_cm-1": {"0 to 50": 50, "50 to 100": 30, "100 to 150": 7, "150 to 200": 2, "200 to 250": 1, "250 to 300": 2, "300 to 350": 2, "350 to 400": 2, "400 to 450": 1, "over 450": 4}, "percent_of_heat_by_branch": {"1": 22, "2": 29, "3": 20, "4": 4, "5": 3, "6": 1, "7 to 60": 22}, "modes_that_carry_the_most_heat": [{"branch": 3, "at": "q = (1/9, 0, −1/5)", "equivalent_wavevectors": 2, "frequency_cm-1": 42, "speed_km_per_s": 5.3, "lifetime_ps": 12, "percent_of_heat": 3.9}, {"branch": 2, "at": "q = (0, 1/7, 0)", "equivalent_wavevectors": 2, "frequency_cm-1": 29, "speed_km_per_s": 3.4, "lifetime_ps": 22, "percent_of_heat": 3.4}, {"branch": 3, "at": "q = (1/9, 0, 0)", "equivalent_wavevectors": 2, "frequency_cm-1": 46, "speed_km_per_s": 5.3, "lifetime_ps": 10, "percent_of_heat": 3.4}, {"branch": 2, "at": "q = (0, 0, 1/5)", "equivalent_wavevectors": 2, "frequency_cm-1": 30, "speed_km_per_s": 3.4, "lifetime_ps": 22, "percent_of_heat": 3.0}, {"branch": 2, "at": "q = (1/9, 1/7, −1/5)", "equivalent_wavevectors": 4, "frequency_cm-1": 36, "speed_km_per_s": 3.1, "lifetime_ps": 13, "percent_of_heat": 2.6}, {"branch": 1, "at": "q = (0, 0, 1/5)", "equivalent_wavevectors": 2, "frequency_cm-1": 27, "speed_km_per_s": 3.2, "lifetime_ps": 21, "percent_of_heat": 2.5}, {"branch": 2, "at": "q = (1/9, 0, −1/5)", "equivalent_wavevectors": 2, "frequency_cm-1": 23, "speed_km_per_s": 3.0, "lifetime_ps": 23, "percent_of_heat": 2.4}, {"branch": 1, "at": "q = (1/9, 0, 0)", "equivalent_wavevectors": 2, "frequency_cm-1": 24, "speed_km_per_s": 2.9, "lifetime_ps": 22, "percent_of_heat": 2.2}], "heat_capacity_weighted_anharmonic_linewidth_percent_of_frequency": 5.4, "cubic_forces_at_classical_thermal_displacements_percent_of_harmonic": 15, "four_phonon_percent_of_heat_carrying_phonons_scattering": 8, "tunnelling_percent_of_conductivity": 25}, "structure": {"cell": {"a": 5.62, "b": 5.776, "c": 9.712, "beta": 125.07}, "sites": [["Li", "2a", 0, 0, 0], ["La", "4e", 0.238, 0.0509, 0.7482], ["Nb", "2d", 0.5, 0, 0.5], ["O", "4e", 0.1677, 0.1901, 0.454], ["O", "4e", 0.2603, 0.7156, 0.4482], ["O", "4e", 0.3531, 0.0311, 0.2596]], "relaxed_in": "r²SCAN", "starting_structure": "a calculated one from the Open Quantum Materials Database"}, "ground_state": {"method": "r²SCAN", "program": "dft", "energy_above_hull_meV_per_atom": 5, "magnetic_order": "none"}, "notes_on_the_results": {"notes": ["The direction of the lowest principal value lies along b.", "The conductivity would be 8% higher without four-phonon scattering, and 1% lower in the relaxation-time approximation.", "Our own correction for the longest sound waves, which phono3py's mesh samples poorly, gives 14% of the conductivity.", "The grains' walls are taken to scatter every phonon. The conductivity in grains includes 0.50 W/(m K) of tunnelling, which was calculated again with the walls' scattering added to the modes' widths. The values by axis within one grain include tunnelling.", "Tunnelling isn't calculated again for the mean values without four-phonon scattering and with one isotope of each element, but is held at 0.50 W/(m K).", "By the fitted force constants, the lowest optical mode at Γ is 71 cm⁻¹, with 67% of its kinetic energy on La and 23% on Nb; and the lowest mode of the waves that double the cell, at q = (1/2, 1/2, 1/2), is 54 cm⁻¹, with 76% of its kinetic energy on La and 14% on Nb. A mode can be low because its atoms are heavy, so these shares needn't show which atom is held most loosely.", "At 300 K its phonons are strongly damped. Heat then also shifts their frequencies, which is left out, and can change the value by a third or more.", "A separate calculation of its harmonic spectrum, by frozen waves, found no imaginary mode at its own wavevectors."]}, "run_times": {"this_property": ["Drawing of randomly displaced supercells: 4 s on 4 vCPUs (AMD EPYC).", "r²SCAN single point, 35 runs: from 8 s (60 atoms, 6 k-points) to 27 s (100 atoms, 6 k-points) on 16 vCPUs, summing to 9.9 min.", "r²SCAN single point, 38 runs: from 17 s (60 atoms, 6 k-points) to 94 s (100 atoms, 4 k-points) on 4 vCPUs, summing to 25 min.", "r²SCAN single point (100 atoms, 9 k-points): 3 s on one H100 GPU.", "r²SCAN DFPT permittivity and Born charges with their ground state (20 atoms, 36 k-points, further k-points of its own for the field's response): 15 s on 4 vCPUs (AMD EPYC 9R45).", "phono3py and FourPhonon, phonon Boltzmann transport with three-phonon scattering and randomly sampled four-phonon processes, after a fit of force constants to given forces (20 atoms, 315 three-phonon q-points): 6.5 min on 16 vCPUs (AMD EPYC).", "Together these used 6.1 vCPU-hours and 3 s of an H100."]}}